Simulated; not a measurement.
{"formula": "CsGd2CuTeS3", "space_group": "Cmcm", "property": "Bader charges", "method": {"name": "r²SCAN+rVV10, with Bader's analysis of the density", "program": "our DFT code", "known_error": "In our tests on over 100 crystals, our DFT code's and VASP's mean charges of an element differed by 0.01 e in the median, and by about 0.3 e at most, in perchlorates, where our DFT code's match a calculation with all the electrons."}, "notes": ["Sites are numbered by element in the order of the structure's list, and are given only where an element's atoms differ by 0.05 e or more.", "A Bader charge is not an oxidation state: in a salt it's usually smaller, and in an alloy it also counts how the atoms share the space.", "Our own script averages the atoms' charges, and gives any maximum of the density on a bond between two like atoms of a non-metal or metalloid to those atoms.", "The values leave out spin–orbit coupling.", "The remaining notes are on the crystal's structure and ground state.", "The gap in r²SCAN+rVV10 is typically 20 to 30% too narrow, by our tests.", "r²SCAN+rVV10 can choose the wrong magnetic order, or give one to a crystal that really has none."], "structure": {"cell": {"a": 4.146, "b": 14.651, "c": 14.036}, "sites": [["Cs", "4c", 0, 0.0972, 0.25], ["Gd", "8f", 0, 0.352, 0.0664], ["Cu", "4c", 0, 0.8249, 0.25], ["Te", "4a", 0, 0, 0], ["S", "4c", 0, 0.4064, 0.25], ["S", "8f", 0, 0.2616, 0.6094]], "relaxed_in": "r²SCAN+rVV10", "starting_structure": "a calculated one from the Open Quantum Materials Database"}, "values": {"mean_charges_e": {"Cs": 0.79, "Gd": 1.86, "Cu": 0.46, "Te": -1.25, "S": -1.24}, "charges_of_unlike_sites_e": {"S1": -1.18, "S2": -1.27}, "mean_basin_volumes_Å3": {"Cs": 34.2, "Gd": 17.2, "Cu": 14.0, "Te": 45.6, "S": 28.3}}, "ground_state": {"method": "r²SCAN+rVV10", "program": "our DFT code", "energy_above_hull_meV_per_atom": 0, "magnetic_order": "antiferromagnetic"}, "run_times": {"this_property": ["Our DFT code, r²SCAN+rVV10 single point with Bader charges (16 atoms, 96 k-points, spin-polarised): 2.4 min on 16 vCPUs (Intel Xeon)."]}}